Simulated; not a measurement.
{"material": "amorphous Hf₅₇Sc₄₃ oxide", "nominal_atomic_percent": {"Hf": 20.47, "O": 64.09, "Sc": 15.44}, "how_its_cells_were_made": "The learned potential PET-MAD-S 1.6 cooled 6 melts of about 103 atoms (starting temperature 3900 to 4500 K) at 86 to 300 K/ps, with its pressure corrected to DFT's, to 45% of their starting temperature, and then to 300 K in a few ps. VASP, in r²SCAN+rVV10 without spin, then relaxed each glass's atoms and volume at 0 K. Springs kept the hot anions from pairing. So fast a quench leaves more disorder than a real glass has, and the composition may really crystallise or unmix.", "cell": "Number 2 of 6. One cell's values scatter about the glass's.", "atoms_in_the_cell": {"Hf": 21, "O": 66, "Sc": 16}, "structure": {"method": "A learned potential's quench, last relaxed in r²SCAN+rVV10 by our DFT code.", "cubic_cell_side_angstrom": 10.877, "positions_angstrom": {"Hf": [[6.64, 4.36, 2.02], [3.7, 1.83, 6.33], [9.34, 4.31, 3.87], [8.02, 9.85, 4.5], [6.12, 4.45, 7.47], [9.43, 3.5, 0.19], [4.22, 7.59, 8.15], [0.95, 4.15, 5.95], [4.15, 2.1, 2.33], [5.56, 9.4, 1.58], [10.22, 7.72, 3.51], [6.53, 6.96, 4.48], [1.81, 8.14, 0.06], [4.05, 6.46, 1.67], [0.58, 2.4, 8.56], [8.66, 0.19, 9.33], [6.39, 6.15, 10.17], [10.38, 10.04, 1.41], [2.63, 7.18, 4.91], [6.21, 10.68, 7.29], [1.02, 10.08, 5.39]], "O": [[2.76, 0.07, 6.1], [8.23, 1.88, 10.62], [4.82, 3.6, 6.18], [5.27, 5.76, 3.16], [3.31, 4.08, 2.28], [1.85, 0.88, 9.01], [10.01, 5.11, 5.54], [5.8, 7.48, 0.84], [2.5, 5.15, 5.09], [4.65, 5.71, 8.92], [6.22, 8.84, 3.36], [0.69, 10.33, 3.27], [4.45, 0.87, 8.04], [7.77, 5.05, 0.38], [0.74, 5.35, 7.58], [9.06, 9.25, 2.7], [6.49, 10.77, 0.53], [0.63, 7.86, 5.08], [0.57, 1.21, 5.27], [8.49, 3.34, 2.1], [3.4, 2.35, 4.32], [4.56, 7.55, 4.91], [0.04, 2.07, 10.57], [9.36, 9.85, 10.68], [6.7, 8.98, 5.85], [3.85, 2.08, 0.17], [3.18, 8.69, 9.43], [3.57, 8.56, 1.43], [9.43, 7.01, 7.46], [10.36, 3.07, 6.96], [6.14, 7.79, 8.95], [7.61, 3.54, 6.63], [0.52, 3.61, 3.73], [0.21, 4.57, 0.77], [7.73, 0.56, 6.06], [4.57, 9.3, 7.13], [1.05, 9.43, 7.31], [8.96, 2.44, 4.55], [8.46, 7.67, 4.54], [5.74, 3.11, 3.55], [2.75, 9.22, 4.29], [0.69, 7.34, 9.55], [5.15, 5.03, 0.59], [7.85, 9.63, 8.16], [10.05, 0.89, 8.15], [10.37, 5.88, 2.94], [10.02, 4.19, 9.27], [5.54, 3.39, 9.18], [9.85, 1.03, 1.98], [2.56, 6.16, 0.24], [6.35, 6.25, 6.35], [0.44, 8.14, 1.65], [7.25, 0.56, 3.47], [2.13, 1.38, 2.14], [9.8, 10.11, 5.34], [4.41, 10.88, 2.57], [2.65, 7.2, 6.96], [6.92, 1.03, 8.67], [6.06, 2.49, 1.26], [5.33, 0.68, 5.55], [1.51, 10.2, 0.52], [2.07, 2.84, 7.03], [2.0, 3.66, 9.63], [2.46, 6.59, 2.94], [7.52, 5.55, 8.57], [7.59, 5.29, 3.66]], "Sc": [[3.88, 4.06, 10.12], [0.4, 1.58, 3.33], [1.33, 4.95, 2.38], [5.82, 1.67, 10.19], [6.93, 2.07, 4.95], [4.15, 4.24, 4.32], [1.89, 1.38, 0.06], [9.62, 1.3, 6.16], [2.5, 10.12, 2.43], [4.64, 9.63, 4.97], [0.85, 5.3, 9.8], [2.79, 10.31, 8.06], [7.61, 7.72, 7.49], [9.26, 4.89, 7.46], [7.79, 1.28, 1.71], [0.49, 7.47, 7.47]]}}, "density": {"method": "The volume that VASP's r²SCAN+rVV10 gave after the learned potential's quench.", "known_error": "It was 4% from the measured density (root mean square) in 45 oxide glasses and dense films.", "g_per_cm3": 7.13}, "thermal_conductivity": {"method": "Calculated by the harmonic theory of Allen and Feldman, in r²SCAN+rVV10 without spin, by our plane-wave PAW DFT code. That relaxed the cell's atoms again at its volume, to 0.003 eV/Å, and found its force constants by perturbation theory, at 500 eV and Γ. They were interpolated to 4×4×4 wavevectors, with the long-ranged forces of the Born charges. A mode's diffusivity sums its couplings to the others by the heat flux, and we gave that sum's delta function a Gaussian's standard deviation of 1.1 meV, which is four spacings of the lower half of the modes. The modes have Bose–Einstein statistics, and the structure is frozen at every temperature. Anharmonicity, the long free paths of sound waves, any electrons' heat and a film's interfaces are left out.", "known_error": "It usually reads low, and it failed its check on films. For about 55 bulk oxide glasses at room temperature, it gave a median 0.8 of the measured value, and 0.65 to 1.1 for eight in ten. About a quarter of those were measured as diffusivities, which we multiplied by our own heat capacities. For 19 oxide and nitride films the median was 0.8 too, but that range was 0.5 to 1.6, and it predicted the changes between one laboratory's films no better than assuming none. In–Zn and In–Ga–Zn oxides read 0.45 to 0.75, and no oxide of Hf or Zr could be checked. Other temperatures are nearly unchecked, and the cold values can be much lower still, as Si₃N₄'s was at 100 K.", "at_300_k_w_per_m_k": 0.885, "along_x_y_and_z_at_300_k_w_per_m_k": [0.939, 0.86, 0.857], "by_temperature_w_per_m_k": {"100 K": 0.412, "150 K": 0.589, "200 K": 0.723, "250 K": 0.818, "300 K": 0.885, "400 K": 0.969, "500 K": 1.01, "600 K": 1.04}}, "dielectric_response": {"method": "Perturbation theory in r²SCAN+rVV10 by our DFT code, on a shifted 2×2×2 mesh, with the ions' part from the harmonic modes at Γ. One soft mode can dominate that part in a cell.", "known_error": "These weren't themselves checked against measurements. In 356 oxide cells both constants were a median 2% above those of a method in VASP, whose static constant erred by about 25% against measured oxides. That one was 1.6 to 1.8 times too high for five of nine films with much La or Zr, and only 0.4 to 0.6 of the four highest measured constants, those of Nb₂O₅, SrTa₂O₆, LaLuO₃ and a bismuth borate.", "electronic_dielectric_constant": 4.28, "static_dielectric_constant": 19.8, "mean_born_charges_e": {"Hf": 4.95, "O": -2.5, "Sc": 3.8}}, "notes_on_the_results": {"remarks": ["2 of the 6 melts showed Bragg peaks at first, and ended amorphous only when cooled again, faster."]}, "run_times": ["r²SCAN+rVV10 relaxation, perturbation theory with a field and Allen–Feldman sums in our DFT code (103 atoms): 739 s on 16 vCPUs (AMD EPYC)."]}